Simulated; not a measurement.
{"formula": "TlBiSeS", "space_group": "R3m", "property": "electric field gradients and quadrupole couplings", "method": {"name": "r²SCAN+rVV10", "program": "dft", "known_error": "In our tests on 74 crystals, 83 quadrupole couplings of various elements lay typically 10% from the measured ones, and within 25% four times in five, though small ones can be far off."}, "notes": ["The gradients are for atoms at rest. Vzz is the tensor's principal value of largest size. A coupling is the size of eQVzz/h, for the isotope's tabulated quadrupole moment Q (Stone, IAEA, INDC(NDS)-0833, 2021, and for Bi arXiv:2503.19488). The gradients are calculated with harder PAW data than usual, which can change the gradients at elements other than Bi by about a tenth.", "Spin–orbit coupling is left out, which can move the gradients at and beside Tl and Bi. In our tests it moved some heavy elements' by next to nothing, and Bi's in Bi₂Se₃ by over half.", "The remaining notes are on the crystal's structure and ground state.", "Without spin–orbit coupling, the gap in r²SCAN+rVV10 of a compound of Pb, Bi or Po can be far wider than the real one, as it is in PbTe and Bi₂Te₃.", "With spin–orbit coupling a gap in r²SCAN+rVV10 is usually too narrow, so it needn't be nearer the real one than the gap without."], "structure": {"cell": {"a": 4.171, "c": 22.383}, "sites": [["Tl", "3a", 0, 0, 0], ["Bi", "3a", 0, 0, 0.4926], ["Se", "3a", 0, 0, 0.2341], ["S", "3a", 0, 0, 0.7569]], "relaxed_in": "r²SCAN+rVV10", "starting_structure": "a calculated one from the Open Quantum Materials Database"}, "values": {"sites": {"Tl": {"Vzz_1e21_V_per_m2": -6.37, "asymmetry": 0.0}, "Bi": {"Vzz_1e21_V_per_m2": 0.65, "asymmetry": 0.0, "Vzz_axis": "along c", "isotope": "209Bi", "quadrupole_coupling_size_MHz": 6.63, "highest_NQR_line_MHz": 1.11}, "Se": {"Vzz_1e21_V_per_m2": 1.08, "asymmetry": 0.0}, "S": {"Vzz_1e21_V_per_m2": -1.1, "asymmetry": 0.0, "isotope": "33S", "quadrupole_coupling_size_MHz": 1.84, "highest_NQR_line_MHz": 0.921}}}, "ground_state": {"method": "r²SCAN+rVV10", "program": "dft", "energy_above_hull_meV_per_atom": 3, "magnetic_order": "none"}, "notes_on_the_results": {"notes": ["By Löwdin's projections, Bi's p orbital along the axis of Vzz holds 0.73 electrons, and the two across it 0.75 each on average. These counts move charge from anions to cations, so they compare only between sites with like neighbours, and to about 0.03 electron. In our tests an imbalance of under 0.2 electron followed the gradient poorly."]}, "run_times": {"this_property": ["r²SCAN+rVV10 single point with electric field gradients (4 atoms, 392 k-points, 800 eV cutoff): 56 s on 4 vCPUs (Intel Xeon).", "r²SCAN+rVV10 single point (4 atoms, 392 k-points): 20 s on 4 vCPUs (Intel Xeon).", "Together these used 5.1 vCPU-minutes."]}}